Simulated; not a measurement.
{"formula": "MgTiAuZn", "space_group": "F-43m", "property": "Bader charges", "method": {"name": "r²SCAN, with Bader's analysis of the density", "program": "our DFT code", "known_error": "In our tests on over 100 crystals, our DFT code's and VASP's mean charges of an element differed by 0.01 e in the median, and by about 0.3 e at most, in perchlorates, where our DFT code's match a calculation with all the electrons."}, "notes": ["A Bader charge is not an oxidation state: in a salt it's usually smaller, and in an alloy it also counts how the atoms share the space.", "Our own script averages the atoms' charges, and gives any maximum of the density on a bond between two like atoms of a non-metal or metalloid to those atoms.", "Electrons between the atoms, as in an electride, count as an atom's unless the density has a maximum there.", "The values leave out spin–orbit coupling."], "structure": {"cell": {"a": 6.412}, "sites": [["Mg", "4a", 0, 0, 0], ["Ti", "4b", 0.5, 0.5, 0.5], ["Au", "4c", 0.25, 0.25, 0.25], ["Zn", "4d", 0.75, 0.75, 0.75]], "relaxed_in": "r²SCAN", "starting_structure": "a calculated one from the Alexandria database"}, "values": {"mean_charges_e": {"Mg": 1.6, "Ti": 1.35, "Au": -2.15, "Zn": -0.79}, "mean_basin_volumes_Å3": {"Mg": 5.5, "Ti": 11.4, "Au": 29.3, "Zn": 19.7}}, "ground_state": {"method": "r²SCAN", "program": "our DFT code", "energy_above_hull_meV_per_atom": 98, "magnetic_order": "none"}, "run_times": {"this_property": ["Our DFT code, r²SCAN single point with Bader charges (4 atoms, 3,456 k-points): 10 s on 4 vCPUs (AMD EPYC)."]}}